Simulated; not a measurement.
{"formula": "Sr4MnF10", "space_group": "I4/m", "property": "electronic permittivity and Born charges", "method": {"name": "HSE06 perturbation theory, with the ions held, on the structure from r²SCAN+U (U = 1.7 eV on Mn), in its magnetic order", "program": "dft", "known_error": "In our tests of HSE06 on 15 magnetic insulators, beside four in which it gave no value or didn't finish, the electronic permittivity was typically 6% from the measured one, and no crystal's mean error was much over 10%, except in two compounds of Eu, whose values were 20 and 51% too high."}, "notes": ["The indices and the reflectance, at normal incidence, hold well below the gap and above the vibrations, and the polarisability is by Clausius and Mossotti's relation. A single permittivity is a mean over directions, and the single index and the reflectance follow from the mean electronic permittivity. The principal indices are listed lowest first, and the birefringence is their spread.", "Tensors have x along a and y in the plane of a and b, and a Born tensor is that of the atom at its site's listed position, with a row for each direction of the field. An element's sites are numbered in the structure's order.", "The structure's stability wasn't tested in HSE06.", "The remaining notes are on the crystal's structure and ground state.", "In our tests on five chlorides and bromides, the gap in r²SCAN with a U was up to 1.5 eV too narrow. We have tested no fluoride, whose gap may be several eV too narrow.", "r²SCAN+U can choose the wrong magnetic order, or give one to a crystal that really has none."], "caution": "The crystal's structure or ground state is in some doubt; see the notes after the results.", "structure": {"cell": {"a": 8.957, "c": 5.677}, "sites": [["Sr", "8h", 0.2035, 0.3988, 0], ["Mn", "2a", 0, 0, 0], ["F", "4d", 0, 0.5, 0.25], ["F", "16i", 0.0956, 0.1896, 0.2362]], "relaxed_in": "r²SCAN+U (U = 1.7 eV on Mn)", "starting_structure": "a calculated one from the Alexandria database"}, "values": {"electronic_permittivity": 2.17, "refractive_index": 1.47, "principal_refractive_indices": [1.471, 1.471, 1.472], "birefringence": 0.001, "reflectance_below_the_gap": 0.036, "electronic_polarisability_Å3_per_formula_unit": 15.2, "electronic_permittivity_tensor": [[2.16, 0, 0], [0, 2.16, 0], [0, 0, 2.17]], "born_charges_e": [{"site": "Sr", "mean": 2.41, "tensor": [[2.45, 0.04, 0], [0.04, 2.36, 0], [0, 0, 2.41]]}, {"site": "Mn", "mean": 2.43, "tensor": [[2.42, 0.01, 0], [-0.01, 2.42, 0], [0, 0, 2.44]]}, {"site": "F1", "mean": -1.21, "tensor": [[-1.21, 0, 0], [0, -1.21, 0], [0, 0, -1.2]]}, {"site": "F2", "mean": -1.2, "tensor": [[-1.19, -0.03, -0.03], [-0.03, -1.21, -0.04], [-0.03, -0.04, -1.21]]}]}, "ground_state": {"method": "r²SCAN+U", "program": "dft", "energy_above_hull_meV_per_atom": 35, "magnetic_order": "ferromagnetic", "kind_of_order_is_decided_in_this_method": false}, "notes_on_the_results": {"notes": ["The remaining notes are on the crystal's structure and ground state.", "The magnetic order is undecided, since the lowest states are too close to rank with confidence.", "The gap depends on the order: in r²SCAN+U and on the same k-points, another state, with opposed spins and no net moment, has a gap that is 0.24 eV wider."]}, "run_times": {"this_property": ["HSE06 single point (15 atoms, 3×3×3 k-mesh, spin-polarised): 16 s on 16 vCPUs (AMD EPYC).", "HSE06 DFPT permittivity and Born charges with their ground state (15 atoms, 3×3×3 k-mesh, further k-points of its own for the field's response, spin-polarised): 2.6 min on 32 vCPUs (Intel Xeon).", "Together these used 87 vCPU-minutes."]}}